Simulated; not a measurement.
{"formula": "RbAg4Cl7", "space_group": "Immm", "property": "relaxed structure and formation energy", "method": {"name": "r²SCAN+rVV10", "program": "dft"}, "notes": ["The hull is built from a list of measured and predicted phases of these elements, in the same method. Most of those were relaxed by a learned potential and then loosely by DFT, which in a few left the potential's cell as it was.", "In our tests the cohesive energies of 22 transition metals missed by 0.4 eV per atom on average, and a compound carries its elements' errors in proportion.", "The states at the Fermi level are averaged over about 0.1 eV.", "A label such as Ag1 counts that element's sites, in the structure's order.", "The formation energy is relative to bcc Rb, fcc Ag and Cl₂ molecules."], "caution": "Some of these results are doubtful; see the notes after them.", "values": {"formation_energy_eV_per_atom": -0.935, "energy_above_hull_meV_per_atom": 19, "cohesive_energy_eV_per_atom": 2.83, "band_gap_eV": 0.0, "states_at_fermi_level_per_eV_per_atom": 0.38, "unenhanced_sommerfeld_coefficient_mJ_per_K2_per_mol_of_atoms": 0.89, "density_g_per_cm3": 4.46, "volume_Å3_per_atom": 23.71, "magnetic_order": "none", "dimensions_of_bonding": 3, "is_polar": false, "nearest_neighbours_Å": {"Ag–Cl": 2.46, "Rb–Cl": 3.56}, "neighbours": {"Rb": "12 Cl (4 at 3.56, 4 at 3.58 and 4 at 3.71 Å) [RbCl₁₂ cuboctahedron]", "Ag1": "6 Cl at 2.46 to 2.63 Å [AgCl₆ octahedron]", "Ag2": "6 Cl at 2.62 to 2.75 Å [AgCl₆ octahedron]", "Cl1": "2 Ag at 2.46 Å (180° apart) and 4 Rb at 3.71 Å", "Cl2": "5 Ag (1 at 2.61, 2 at 2.62 and 2 at 2.63 Å)", "Cl3 and Cl4": "3 Ag at 2.62 to 2.75 Å and 2 Rb at 3.56 to 3.58 Å"}, "shortest_distances_of_other_pairs_Å": {"Ag–Ag": 3.71}, "lowest_mixture_of_other_formulas": [{"formula": "Ag3Cl4", "space_group": "P-1", "share_of_atoms": 0.583, "formation_energy_eV_per_atom": -0.66, "structure_is_by_analogy": true}, {"formula": "RbAgCl3", "space_group": "Pm-3m", "share_of_atoms": 0.417, "formation_energy_eV_per_atom": -1.366, "structure_is_from": "the Materials Project"}], "energy_above_that_mixture_meV_per_atom": 19}, "structure": {"cell": {"a": 5.238, "b": 5.258, "c": 20.662}, "sites": [["Rb", "2a", 0, 0, 0], ["Ag", "4i", 0, 0, 0.3809], ["Ag", "4j", 0.5, 0, 0.2491], ["Cl", "2c", 0.5, 0.5, 0], ["Cl", "4i", 0, 0, 0.2546], ["Cl", "4j", 0.5, 0, 0.1169], ["Cl", "4j", 0.5, 0, 0.3824]], "relaxed_in": "r²SCAN+rVV10", "before_relaxation": {"source": "a calculated one from the Alexandria database", "space_group": "Imm2", "cell": {"a": 5.17, "b": 19.29, "c": 6.845}, "sites": [["Rb", "2a", 0, 0, 0], ["Ag", "4d", 0, 0.265, 0.3939], ["Ag", "4d", 0, 0.3792, 0.9548], ["Cl", "2b", 0, 0.5, 0.829], ["Cl", "4d", 0, 0.1362, 0.4101], ["Cl", "4d", 0, 0.2449, 0.9061], ["Cl", "4d", 0, 0.3908, 0.3573]]}}, "notes_on_the_results": {"notes": ["DFT reaches this structure both by itself and after a learned potential has taken the relaxation's first steps. No distortion of lower symmetry was looked for, except any that an order of spins or orbitals brings, so the crystal may be unstable against one.", "The crystal's structure is within 0.1 Å of space group I4/mmm.", "The crystal's relaxation began in space group Imm2 with 12 atoms in the primitive cell, and ended within 0.03 Å of the higher symmetry of space group Immm.", "Through its 6 Cl, Ag1 shares edges with 4 Ag, and corners with 5 Ag (Ag–Cl–Ag 178 to 180°). Through its 6 Cl, Ag2 shares edges with 8 Ag, and corners with 4 Ag (Ag–Cl–Ag 175 to 177°). That count leaves out Rb.", "Another structure of this formula, one from Alexandria in space group Immm, lies 2 meV per atom above the crystal, which counts as a tie, and has nearly the same volume.", "Weak moments appear on a coarse mesh of k-points, but not on the finest.", "By the formula's charges, there are holes on its Ag or its anions, which r²SCAN+rVV10 may spread too far. So the real crystal may have moments or a gap, as most other salts with such holes do in our calculations."], "on_the_method": {"known_error": "On compounds with a large volume per atom in our tests, it missed measured formation enthalpies by 0.06 eV per atom and volumes by 1.7% on average. Its competing phases and elements may have used any of our builds. Put on one zero, their energies agreed within 0.13 meV per atom in nine of ten, but about one magnetic run in fifty ended in another state."}}, "run_times": {"relaxation_and_ground_state": ["The learned potential PET-MAD, first guess at the structure, which DFT may not use (12 atoms): 14 s on 4 vCPUs (AMD EPYC).", "r²SCAN+rVV10 single point, 9 runs (12 atoms): from 13 s (64 k-points, light settings) to 29 s (64 k-points, spin-polarised, light settings) on 4 vCPUs, summing to 3.5 min.", "r²SCAN+rVV10 single point, 10 runs (spin-polarised, light settings): from 8 s (12 atoms, 64 k-points) to 41 s (24 atoms, 32 k-points) on 16 vCPUs, summing to 3.1 min.", "r²SCAN+rVV10 relaxation, 10 runs (12 atoms): from 11 s (64 k-points, 2 steps) to 3.2 min (320 k-points, spin-polarised, 10 steps) on 16 vCPUs, summing to 8.1 min.", "r²SCAN+rVV10 single point with band energies (12 atoms, 160 k-points, bands at 147 k-points): 37 s on 16 vCPUs (Intel Xeon).", "Together these used 3.4 vCPU-hours."]}}